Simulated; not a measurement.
{"formula": "TlSr2NbO6", "space_group": "P2_1/c", "property": "phonon spectrum", "method": {"name": "harmonic phonons by finite displacements in r²SCAN", "program": "The DFT code for the forces and phonopy 4.13 for the interpolation, with our own scripts for the force constants and sums", "known_error": "In our tests of r²SCAN on insulators without moments, the highest optical frequency at Γ, without any longitudinal shift, was typically 1.3% from the measured one (91 crystals) and the entropy at 298 K 1.2% (62), with nine in ten within about 6 and 4%, but one soft polar mode was 30% too low."}, "notes": ["The force constants are from frozen waves at 8 distinct wavevectors, on a superlattice that is at least 11 Å across.", "The LO–TO splitting is from Born charges and ε∞ found by perturbation theory with r²SCAN.", "The sums over the modes are given whether or not the crystal survives to each temperature, and leave out anharmonicity and thermal expansion.", "An instability between the calculated wavevectors could be missed, as could a weak one to a uniform strain.", "The Debye temperature is that of a Debye spectrum with the same mean frequency, and can lie far from the usual one, which rests on the sound waves.", "The dispersion's lines are in the reciprocal axes of the conventional cell, and run from Γ up to the wave that doubles the primitive cell. A point with * is interpolated, which is least sure for the lowest branches, and can make a real mode imaginary. At ζ = 0 the longitudinal modes have their shift for that direction.", "Wavevectors q are in the reciprocal axes of the conventional cell.", "The vibrations are calculated without spin–orbit coupling, which can shift them with such heavy atoms.", "The remaining notes are on the crystal's structure and ground state.", "The gap in r²SCAN is typically 20 to 30% too narrow, by our tests."], "values": {"has_imaginary_modes": false, "highest_frequency_cm-1": 750, "optical_frequencies_at_gamma_cm-1": [77, 83, 91, 97, 101, 108, 108, 112, 113, 119, 127, 131, 132, 144, 147, 152, 158, 162, 163, 172, 176, 180, 198, 207, 212, 235, 249, 251, 254, 256, 269, 287, 294, 301, 309, 322, 334, 358, 363, 364, 393, 400, 403, 425, 431, 457, 464, 468, 490, 498, 511, 516, 518, 523, 656, 740, 749], "frequencies_at_zone_boundary_cm-1": {"q = (0, 0, 1/2)": [55, 55, 58, 58, 93, 93, 103, 103, 108, 108, 119, 119, 123, 123, 133, 133, 140, 140, 154, 154, 173, 173, 185, 185, 191, 191, 204, 204, 244, 244, 254, 254, 263, 263, 303, 303, 307, 307, 327, 327, 375, 375, 392, 392, 413, 413, 419, 419, 463, 463, 482, 482, 497, 497, 521, 521, 673, 673, 747, 747], "q = (1/2, 0, 0)": [61, 63, 73, 76, 77, 84, 86, 93, 94, 102, 105, 110, 128, 129, 137, 139, 146, 154, 161, 163, 166, 171, 179, 187, 194, 195, 196, 207, 216, 222, 259, 269, 269, 270, 278, 286, 287, 294, 300, 316, 345, 353, 383, 390, 401, 419, 420, 422, 437, 438, 445, 447, 528, 531, 539, 551, 681, 685, 748, 749], "q = (1/2, 1/2, 1/2)": [62, 62, 76, 76, 87, 87, 92, 92, 92, 92, 103, 103, 106, 106, 120, 120, 141, 141, 173, 173, 178, 178, 188, 188, 205, 205, 212, 212, 240, 240, 254, 254, 261, 261, 310, 310, 336, 336, 346, 346, 358, 358, 370, 370, 428, 428, 433, 433, 466, 466, 500, 500, 505, 505, 520, 520, 654, 654, 741, 741], "q = (0, 1/2, 1/2)": [62, 62, 73, 73, 84, 84, 85, 85, 95, 95, 104, 104, 134, 134, 152, 152, 156, 156, 160, 160, 164, 164, 182, 182, 198, 198, 202, 202, 233, 233, 261, 261, 262, 262, 277, 277, 301, 301, 321, 321, 360, 360, 386, 386, 399, 399, 425, 425, 425, 425, 442, 442, 537, 537, 544, 544, 686, 686, 748, 748], "q = (1/2, 1/2, 0)": [68, 68, 76, 76, 82, 82, 92, 92, 95, 95, 105, 105, 105, 105, 117, 117, 165, 165, 167, 167, 174, 174, 189, 189, 204, 204, 212, 212, 244, 244, 261, 261, 269, 269, 306, 306, 322, 322, 333, 333, 359, 359, 368, 368, 423, 423, 427, 427, 448, 448, 501, 501, 509, 509, 523, 523, 664, 664, 743, 743], "q = (1/2, 0, 1/2)": [70, 70, 71, 71, 83, 83, 88, 88, 103, 103, 109, 109, 130, 130, 134, 134, 150, 150, 154, 154, 165, 165, 188, 188, 193, 193, 206, 206, 240, 240, 252, 252, 267, 267, 286, 286, 305, 305, 333, 333, 352, 352, 381, 381, 413, 413, 431, 431, 439, 439, 478, 478, 512, 512, 535, 535, 675, 675, 747, 747], "q = (0, 1/2, 0)": [71, 71, 75, 75, 81, 81, 91, 91, 99, 99, 112, 112, 119, 119, 140, 140, 146, 146, 162, 162, 173, 173, 183, 183, 198, 198, 215, 215, 243, 243, 253, 253, 269, 269, 289, 289, 314, 314, 323, 323, 371, 371, 381, 381, 406, 406, 420, 420, 443, 443, 474, 474, 512, 512, 540, 540, 676, 676, 746, 746]}, "dispersion_cm-1": {"(ζ, 0, 0)": {"ζ = 0": [0, 0, 0, 77, 84, 91, 97, 101, 108, 108, 112, 113, 122, 127, 131, 132, 144, 152, 157, 158, 163, 172, 176, 180, 191, 198, 212, 220, 235, 251, 253, 254, 258, 269, 287, 294, 305, 315, 334, 358, 362, 364, 393, 400, 403, 419, 425, 431, 457, 464, 468, 490, 498, 511, 518, 520, 656, 687, 740, 749], "ζ = 1/4*": [38, 48, 70, 80, 82, 87, 96, 98, 102, 104, 112, 117, 120, 125, 128, 135, 147, 152, 155, 158, 165, 173, 182, 184, 193, 198, 198, 213, 237, 241, 243, 264, 265, 270, 288, 293, 301, 308, 318, 327, 351, 373, 375, 394, 409, 429, 429, 431, 433, 439, 445, 474, 516, 517, 531, 534, 666, 688, 745, 749], "ζ = 1/2": [61, 63, 73, 76, 77, 84, 86, 93, 94, 102, 105, 110, 128, 129, 137, 139, 146, 154, 161, 163, 166, 171, 179, 187, 194, 195, 196, 207, 216, 222, 259, 269, 269, 270, 278, 286, 287, 294, 300, 316, 345, 353, 383, 390, 401, 419, 420, 422, 437, 438, 445, 447, 528, 531, 539, 551, 681, 685, 748, 749]}, "(0, ζ, 0)": {"ζ = 0": [0, 0, 0, 78, 83, 93, 98, 101, 108, 109, 112, 113, 119, 127, 131, 134, 144, 147, 152, 158, 163, 172, 173, 180, 188, 207, 212, 226, 235, 249, 252, 254, 256, 269, 292, 301, 309, 322, 334, 357, 358, 363, 393, 393, 400, 403, 429, 431, 457, 464, 468, 490, 509, 516, 517, 523, 656, 685, 740, 749], "ζ = 1/4*": [39, 44, 71, 77, 86, 88, 92, 96, 102, 112, 115, 116, 118, 119, 127, 129, 139, 147, 157, 162, 168, 178, 179, 186, 191, 203, 209, 225, 237, 251, 255, 256, 262, 267, 291, 302, 305, 317, 327, 342, 358, 369, 388, 392, 399, 404, 423, 428, 448, 449, 466, 485, 511, 515, 533, 533, 664, 683, 741, 749], "ζ = 1/2": [71, 71, 75, 75, 81, 81, 91, 91, 99, 99, 112, 112, 119, 119, 140, 140, 146, 146, 162, 162, 173, 173, 183, 183, 198, 198, 215, 215, 243, 243, 253, 253, 269, 269, 289, 289, 314, 314, 323, 323, 371, 371, 381, 381, 406, 406, 420, 420, 443, 443, 474, 474, 512, 512, 540, 540, 676, 676, 746, 746]}, "(0, 0, ζ)": {"ζ = 0": [0, 0, 0, 77, 84, 91, 97, 101, 108, 108, 112, 113, 125, 127, 132, 133, 144, 152, 158, 158, 163, 172, 176, 180, 198, 198, 212, 217, 235, 250, 251, 254, 259, 269, 287, 294, 307, 320, 334, 358, 363, 364, 393, 400, 403, 403, 425, 431, 457, 464, 468, 491, 498, 511, 518, 522, 656, 690, 740, 749], "ζ = 1/4*": [30, 32, 56, 72, 77, 93, 100, 102, 106, 106, 115, 121, 125, 128, 132, 137, 141, 144, 154, 156, 167, 172, 178, 183, 196, 199, 204, 212, 237, 250, 250, 258, 258, 267, 292, 297, 308, 317, 326, 344, 368, 373, 391, 398, 405, 408, 422, 428, 460, 464, 471, 492, 496, 504, 519, 522, 661, 685, 743, 749], "ζ = 1/2": [55, 55, 58, 58, 93, 93, 103, 103, 108, 108, 119, 119, 123, 123, 133, 133, 140, 140, 154, 154, 173, 173, 185, 185, 191, 191, 204, 204, 244, 244, 254, 254, 263, 263, 303, 303, 307, 307, 327, 327, 375, 375, 392, 392, 413, 413, 419, 419, 463, 463, 482, 482, 497, 497, 521, 521, 673, 673, 747, 747]}}, "density_of_states": {"bin_width_cm-1": 40, "percent_of_modes": [0, 6, 15, 10, 11, 6, 8, 7, 5, 5, 8, 5, 4, 4, 0, 0, 2, 1, 3]}, "mean_frequency_cm-1": 284, "mean_frequency_by_element_cm-1": {"Tl": 120, "Sr": 130, "Nb": 246, "O": 368}, "debye_temperature_of_the_mean_frequency_K": 544, "widest_gap_cm-1": 103, "branch_groups": [{"branches": 56, "range_cm-1": [0, 551], "kinetic_energy_percent": {"O": 57, "Sr": 21, "Tl": 11, "Nb": 10}}, {"branches": 2, "range_cm-1": [654, 691], "kinetic_energy_percent": {"O": 92}}, {"branches": 2, "range_cm-1": [740, 750], "kinetic_energy_percent": {"O": 99}}], "zero_point_energy_meV_per_atom": 52.7, "vibrational_free_energy_meV_per_atom": {"50 K": 52, "100 K": 50, "200 K": 37, "298 K": 16, "600 K": -89, "1000 K": -285}, "vibrational_entropy_J_per_K_mol_atoms": {"50 K": 2.2, "100 K": 7.3, "200 K": 17.1, "298 K": 24.8, "600 K": 40.6, "1000 K": 52.9}, "isochoric_heat_capacity_J_per_K_mol_atoms": {"50 K": 4.6, "100 K": 10.6, "200 K": 17.6, "298 K": 20.8, "600 K": 23.7, "1000 K": 24.5}, "isochoric_specific_heat_at_298_K_J_per_g_K": 0.365, "mean_on_site_force_constant_N_per_m": {"Tl": 225, "Sr": 108, "Nb": 413, "O": 155}, "rms_displacement_along_one_axis_at_298_K_Å": {"Tl": 0.069, "Sr": 0.09, "Nb": 0.063, "O": 0.097}, "rms_displacement_along_one_axis_at_0_K_Å": {"Tl": 0.029, "Sr": 0.042, "Nb": 0.032, "O": 0.062}, "rms_displacement_by_axis_at_298_K_Å": {"Tl": {"a": 0.069, "b": 0.068, "c": 0.071}, "Sr": {"a": 0.089, "b": 0.09, "c": 0.091}, "Nb": {"a": 0.063, "b": 0.063, "c": 0.063}, "O": {"a": 0.095, "b": 0.098, "c": 0.098}}}, "structure": {"cell": {"a": 5.784, "b": 5.892, "c": 10.04, "beta": 125.1}, "sites": [["Tl", "2a", 0, 0, 0], ["Sr", "4e", 0.2585, 0.0424, 0.749], ["Nb", "2d", 0.5, 0, 0.5], ["O", "4e", 0.1815, 0.0275, 0.2661], ["O", "4e", 0.265, 0.6928, 0.0414], ["O", "4e", 0.3581, 0.2251, 0.0479]], "relaxed_in": "r²SCAN", "starting_structure": "a calculated one from the Alexandria database"}, "ground_state": {"method": "r²SCAN", "program": "dft", "energy_above_hull_meV_per_atom": 0, "magnetic_order": "none"}, "notes_on_the_results": {"notes": ["The optical frequencies at Γ are without the shift of the longitudinal modes, which takes none above the highest.", "The zone's boundary is listed only where a wave doubles the cell. The softest mode there has 45% of its kinetic energy on Tl, 27% on Sr, 14% on Nb and 14% on O, and moves the atoms mostly along a. Tl moves furthest."]}, "run_times": {"this_property": ["r²SCAN single point (20 atoms, 64 k-points): 25 s on 4 vCPUs (Intel Xeon).", "r²SCAN single point, 145 runs: from 8 s (20 atoms, 64 k-points) to 73 s (40 atoms, 32 k-points) on 16 vCPUs, summing to 60 min.", "r²SCAN DFPT permittivity and Born charges with their ground state (20 atoms, 60 k-points, further k-points of its own for the field's response): 26 s on 16 vCPUs (Intel Xeon).", "phonopy, phonon spectrum and thermal properties from given force constants (20 atoms): 5 s on 4 vCPUs (AMD EPYC).", "phonopy, phonon density of states from given force constants (20 atoms): 3 s on 4 vCPUs (AMD EPYC).", "phonopy, phonon dispersion from given force constants (20 atoms): 2 s on 4 vCPUs (AMD EPYC).", "Together these used 16 vCPU-hours."]}}